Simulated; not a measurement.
{"formula": "YScN2", "space_group": "P4/mmm", "property": "lattice thermal conductivity", "of": {"temperature_K": 300}, "method": {"name": "harmonic phonons by finite displacements in r²SCAN", "program": "Our DFT code for the forces and phonopy 4.13 for the interpolation, with our own scripts for the force constants and sums", "known_error": "In our tests of r²SCAN, 11 of 136 crystals with a measured structure had an imaginary mode, and in 7 crystals whose lowest mode was at 20i to 73i cm⁻¹, VASP's lay within 9 cm⁻¹ of it."}, "caution": "Some of these results are doubtful; see the notes after them.", "values": {"conductivity_W_per_m_K": null}, "structure": {"cell": {"a": 3.34, "c": 4.71}, "sites": [["Y", "1a", 0, 0, 0], ["Sc", "1d", 0.5, 0.5, 0.5], ["N", "1b", 0, 0, 0.5], ["N", "1c", 0.5, 0.5, 0]], "relaxed_in": "r²SCAN", "starting_structure": "a calculated one from the Open Quantum Materials Database"}, "ground_state": {"method": "r²SCAN", "program": "our DFT code", "energy_above_hull_meV_per_atom": 97, "magnetic_order": "none"}, "notes_on_the_results": {"notes": ["No conductivity was calculated, since the Boltzmann equation needs every phonon to be real.", "There are imaginary modes at 3 of the 10 wavevectors that were calculated. The lowest calculated mode is 168i cm⁻¹ at M. It has 62% of its kinetic energy on N and 38% on Sc, and moves the atoms mostly along c. N moves furthest. So the crystal would distort at 0 K, unless zero-point motion prevents it. Heat can make such a structure stable, which harmonic phonons can't show.", "The remaining notes are on the crystal's structure and ground state.", "Another structure of this formula, one from the Materials Project in space group R-3m, lies 39 meV per atom below the crystal.", "In r²SCAN, a gap as narrow as this crystal's is often half the real one, or less."]}, "run_times": {"this_property": ["Our DFT code, r²SCAN single point, 9 runs (4 atoms, 864 k-points): 9 to 21 s each on 4 vCPUs (AMD EPYC), summing to 2.5 min.", "Our DFT code, r²SCAN single point, 22 runs: from 7 s (8 atoms, 432 k-points) to 25 s (16 atoms, 216 k-points) on 16 vCPUs (AMD EPYC), summing to 5.6 min.", "Our DFT code, r²SCAN DFPT permittivity and Born charges with their ground state (4 atoms, 720 k-points, further k-points of its own for the field's response): 19 s on 4 vCPUs (AMD EPYC).", "phonopy, phonon spectrum and thermal properties from given force constants (4 atoms): 1 s on 4 vCPUs (Intel Xeon).", "phonopy, phonon density of states from given force constants (4 atoms): 1 s on 4 vCPUs (Intel Xeon).", "Together these used 1.7 vCPU-hours."]}}